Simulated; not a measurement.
{"formula": "TeO2", "space_group": "P4_12_12", "property": "relaxed structure and ground state", "method": {"name": "PBE0", "program": "dft", "in_general": "The crystal is relaxed with density functional theory in a plane-wave PAW code, using PBE0, a hybrid functional with a quarter of exact exchange, with spin. DFT starts from a learned potential's guess (PET-MAD or PET-OMat) where that lies near the starting structure, and from the starting structure too where the guess goes far. A few collinear magnetic orders are tried wherever a moment survives, and the relaxation keeps the starting symmetry unless such an order lowers it. All this is at 0 K, for perfectly ordered crystals, without zero-point energy, spin–orbit coupling, a Hubbard U or long-range dispersion forces. Here r²SCAN relaxes each crystal first and searches its magnetic orders. PBE0 then relaxes it again on a coarser k-mesh, and its energy is corrected to the usual mesh by the change that r²SCAN shows between the two. In HSE06, where we tested it, that leaves an error of about 2 meV per atom in an insulator, and up to 20 in a metal. Where both functionals give a crystal no moments and a gap of over 0.15 eV, and r²SCAN shows that the coarser mesh displaces its structure, that is corrected in the same way."}, "values": {"volume_Å3_per_atom": 15.3, "density_g_per_cm3": 5.77, "formation_energy_eV_per_atom": -0.941, "band_gap_eV": 4.87, "least_direct_gap_eV": 4.94, "magnetic_order": "none"}, "structure": {"cell": {"a": 4.877, "c": 7.718}, "sites": [["Te", "4a", 0.0353, 0.0353, 0], ["O", "8b", 0.143, 0.2632, 0.1826]], "relaxed_in": "PBE0", "starting_structure": "a measured one from the Crystallography Open Database", "before_relaxation": {"space_group": "P4_12_12", "cell": {"a": 4.808, "c": 7.612}, "sites": [["Te", "4a", 0.0268, 0.0268, 0], ["O", "8b", 0.1386, 0.2576, 0.1862]]}}, "measured": ["Measured at an unlisted temperature: a = 4.808 Å and c = 7.612 Å (Journal of Physics C 21, 4611, 1988; COD 1530871). The relaxed volume is 4.3% larger. In the measured cell, the relaxed fractional coordinates put every atom within 0.06 Å of its measured place."], "notes_on_the_results": {"notes": ["Relaxed TeO₂: space group P4_12_12, 12 atoms in the primitive cell, 15.30 Å³ per atom, 5.77 g/cm³", "Neighbours: Te has 4 O (2 at 1.87 and 2 at 2.12 Å, the nearest two 104° apart). O has 2 Te at 1.87 and 2.12 Å (140° apart).", "Formation energy: −0.941 eV per atom, from trigonal Te (space group P3_121) and O₂ molecules.", "Magnetism: no moments.", "r²SCAN had relaxed the crystal to 15.07 Å³ per atom.", "Band gap (PBE0): 4.87 eV, indirect, from a point near k = (0.29, 0, 0) to a point near k = (0.25, 0.25, 0). The least direct gap is 4.94 eV, at a point near k = (0.21, 0.21, 0). On this structure r²SCAN's gap is 3.44 eV, and its least direct gap is 3.50 eV. Here k is in the reciprocal axes of the conventional cell."]}, "run_times": {"this_calculation": ["r²SCAN single point, 4 runs (12 atoms): from 4 s (18 k-points) to 8 s (192 k-points) on 4 vCPUs (AMD EPYC), summing to 27 s.", "r²SCAN relaxation (12 atoms, 75 k-points, 7 steps): 8 s on 4 vCPUs (AMD EPYC).", "PBE0 relaxation (12 atoms, 18 k-points, 7 steps): 53 s on 16 vCPUs (Intel Xeon).", "r²SCAN single point with band energies, 3 runs (12 atoms, 75 k-points): from 5 s (bands at 13 k-points) to 11 s (bands at 60 k-points) on 4 vCPUs (AMD EPYC), summing to 25 s.", "PBE0 single point with band energies (12 atoms, 32 k-points, bands at 2 k-points): 21 s on 16 vCPUs (Intel Xeon).", "Together these used 24 vCPU-minutes."]}}